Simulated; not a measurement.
{"formula": "Sr3InRhO6", "space_group": "R-3c", "property": "effective masses", "method": {"name": "r²SCAN without spin–orbit coupling or phonons, as the bare bands' conductivity masses, averaged over each edge's carriers at 300 K", "program": "The DFT code and BoltzTraP2 26.3.1"}, "notes": ["A carrier's mass is the harmonic mean over directions.", "The distance to the next band is the least at one k-point, among the states within 0.1 eV of the edge.", "Spin–orbit coupling on its heavy atoms can change the masses markedly.", "Coordinates of k are in the reciprocal axes of the conventional cell.", "The remaining notes are on the crystal's structure and ground state.", "The gap of an oxide of Zn, Cd, In or tetravalent Sn in r²SCAN is often half the real one."], "caution": "Some of these results are doubtful; see the notes after them.", "values": {"electron_mass_mₑ": 0.46, "electron_masses_by_direction_mₑ": {"in the ab plane": 0.5, "along c": 0.39}, "electron_density_of_states_mass_mₑ": 0.45, "effective_density_of_conduction_states_at_300_K_per_cm3": 7.6e+18, "conduction_bottom_at": "Γ", "distance_to_the_next_conduction_band_eV": 0.51, "hole_mass_mₑ": 3.4, "hole_masses_by_direction_mₑ": {"in the ab plane": 7.7, "along c": 1.6}, "hole_density_of_states_mass_mₑ": 7.3, "effective_density_of_valence_states_at_300_K_per_cm3": 5e+20, "valence_top_at": "zone-boundary point k = (0.5, 0.5, 0)", "distance_to_the_next_valence_band_eV": 0.0}, "structure": {"cell": {"a": 9.632, "c": 11.426}, "sites": [["Sr", "18e", 0.3692, 0, 0.25], ["In", "6a", 0, 0, 0.25], ["Rh", "6b", 0, 0, 0], ["O", "36f", 0.0206, 0.1748, 0.385]], "relaxed_in": "r²SCAN", "starting_structure": "a calculated one from the Materials Project"}, "ground_state": {"method": "r²SCAN", "program": "dft", "energy_above_hull_meV_per_atom": 0, "magnetic_order": "none"}, "notes_on_the_results": {"on_the_method": {"known_error": "We have no test on bands as narrow as its holes', whose masses depend strongly on the functional, and whose real carriers often hop as small polarons."}}, "run_times": {"this_property": ["r²SCAN single point with band energies, 2 runs (22 atoms, 32 k-points): 21 s (bands at 12 k-points) and 35 s (bands at 28 k-points) on 4 vCPUs (Intel Xeon).", "r²SCAN single point with band energies, 4 runs (22 atoms, 32 k-points): from 16 s (bands at 177 k-points) to 31 s (bands at 320 k-points) on 16 vCPUs (AMD EPYC), summing to 1.7 min.", "BoltzTraP2, band interpolation and Boltzmann transport (22 atoms, 6 bands, 434 irreducible k-points): 12 s on 4 vCPUs (AMD EPYC).", "Together these used 32 vCPU-minutes."]}}